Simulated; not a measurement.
{"formula": "CsZnGaF6", "space_group": "Imma", "property": "band gap", "method": {"name": "HSE06, without phonons or spin–orbit coupling, but for the values that name the coupling", "program": "dft"}, "structure": {"cell": {"a": 7.255, "b": 7.326, "c": 10.336}, "sites": [["Cs", "4e", 0, 0.25, 0.6224], ["Zn", "4c", 0.25, 0.25, 0.25], ["Ga", "4a", 0, 0, 0], ["F", "4e", 0, 0.25, 0.3248], ["F", "4e", 0, 0.25, 0.9423], ["F", "16j", 0.1848, 0.0461, 0.1221]], "relaxed_in": "r²SCAN", "starting_structure": "a calculated one from the Alexandria database"}, "values": {"band_gap_eV": 6.5, "gap_type": "direct", "valence_top_at": "Γ", "conduction_bottom_at": "Γ", "least_direct_gap_eV": 6.5, "band_gap_with_spin_orbit_eV": 6.5}, "ground_state": {"method": "r²SCAN", "program": "dft", "energy_above_hull_meV_per_atom": 0, "band_gap_eV": 4.81, "magnetic_order": "none"}, "notes_on_the_results": {"notes": ["Spin–orbit coupling doesn't change the gap in r²SCAN on this structure, and so is taken not to change HSE06's."], "on_the_method": {"known_error": "In our tests on 19 halides to which it gave over 6 eV, HSE06 was 2 eV narrower than the measured gap on average."}}, "run_times": {"this_property": ["HSE06 single point with band energies (18 atoms, 3×3×3 k-mesh, bands at 2 k-points): 19 s on 16 vCPUs (Intel Xeon).", "r²SCAN+SOC single point with band energies (18 atoms, 48 k-points, with a search for the band edges over many further k-points): 19 s on 16 vCPUs (AMD EPYC).", "Together these used 10 vCPU-minutes.", "Of these, the runs added for a study of the band edges with spin–orbit coupling (methods run: r²SCAN+SOC) used 5.1 vCPU-minutes.", "A calculation may also rest on runs that weren't added for it."]}}